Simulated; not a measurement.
{"series": "Core levels after adsorption of EtSH on the metals, nitrides and oxides that meet in selective deposition", "what_changes": "the surface", "about": "These values are gathered from the members' own records, and the series may have further members that aren't given here. A pair of members is compared in the methods that have both. The methods disagree on it if two put it in opposite orders, each by more than any stated margin, and it's otherwise too close to tell if one is within that margin. Signs are counted likewise. A percentage is null where the mean size is within the margin. Agreement between methods doesn't show that they're right.", "quantities": [{"quantity": "S 2p3/2 binding energy from the Fermi level, in eV", "methods_and_checks": ["Plane-wave PAW DFT in VASP 6.6.1, as the difference of total energies with and without a core hole, corrected on a surface for the hole's periodic images. Each functional takes the same structure, which r²SCAN+rVV10 in our DFT code relaxed, mostly from a learned potential's proposal. Each element's binding energies are tied to one measured line, so the functionals' agreement on their size shows little, and it's their changes between members that test them. The runs have a frozen core, and on our test molecules r²SCAN's 2p shifts of Al, Si, P and S were on average 6 to 7% larger than all-electron PySCF's, by up to 0.6 eV, and some metals' were off by as large a share or more. A small shift whose initial- and final-state parts nearly cancel can be off by a larger one. A member with unlike atoms of an element gives the sort that its note names. Unless the quantity names an element, that atom can be of another element from one member to the next, as the one that binds comes first. Outside metals each face has its own zero, its vacuum level, so a change of binding energy between faces includes that of their potentials, and spectra wouldn't show it as it stands. Members can differ in their site and coverage, and their own records have the known errors."], "members": [{"member": "bare Cu(111)", "note": "2p3/2 of S in EtSH, bonded to H and C, and to Cu of the surface; its sort is unchecked against measurements", "r²SCAN": 163.61, "RPBE": 163.6, "PBEsol": 163.54}, {"member": "bare Co(0001)", "note": "2p3/2 of S in EtSH, bonded to H and C, and to 2 Co of the surface; its sort is unchecked against measurements", "r²SCAN": 163.87, "RPBE": 163.82, "PBEsol": 163.81}, {"member": "bare Ru(0001)", "note": "2p3/2 of S in EtSH, bonded to H and C, and to 2 Ru of the surface; its sort is unchecked against measurements", "r²SCAN": 164.06, "RPBE": 164.03, "PBEsol": 164.03}, {"member": "Ru(0001), with a quarter layer of O in hcp hollows (2×2)", "note": "2p3/2 of S in EtSH, bonded to H and C, and to Ru of the surface; its sort is unchecked against measurements", "r²SCAN": 163.28, "RPBE": 163.3, "PBEsol": 163.27}, {"member": "bare Mo(110)", "note": "2p3/2 of S in EtSH, bonded to H and C, and to 2 Mo of the surface; its sort is unchecked against measurements", "r²SCAN": 164.02, "RPBE": 164.0, "PBEsol": 164.0}, {"member": "Mo(110), with half a layer of O in threefold hollows (2×1)", "note": "2p3/2 of S in EtSH, bonded to H and C, and to 2 Mo of the surface; its sort is unchecked against measurements", "r²SCAN": 163.88, "RPBE": 163.87, "PBEsol": 163.89}, {"member": "bare W(110)", "note": "2p3/2 of S in EtSH, bonded to H and C, and to 2 W of the surface; its sort is unchecked against measurements", "r²SCAN": 164.11, "RPBE": 164.09, "PBEsol": 164.09}, {"member": "bare TiN(100)", "note": "2p3/2 of S in EtSH, bonded to H and C, and to Ti of the surface; its sort is unchecked against measurements", "r²SCAN": 164.35, "RPBE": 164.24, "PBEsol": 164.27}], "agreement": {"margin": 0.1, "all methods": {"on_each_member's_sign": {"agree": 8, "disagree": 0}, "on_each_pair's_order": {"agree": 24, "disagree": 0, "too_close_to_tell": 4}}, "RPBE against r²SCAN": {"on_each_member's_sign": {"agree": 8, "disagree": 0}, "on_each_pair's_order": {"agree": 24, "disagree": 0, "too_close_to_tell": 4}, "mean_difference": -0.0288, "mean_absolute_difference_as_percent_of_the_mean_size": 0.0, "mean_absolute_difference_in_changes_between_members_as_percent_of_their_mean_size": 10.9}, "PBEsol against r²SCAN": {"on_each_member's_sign": {"agree": 8, "disagree": 0}, "on_each_pair's_order": {"agree": 24, "disagree": 0, "too_close_to_tell": 4}, "mean_difference": -0.035, "mean_absolute_difference_as_percent_of_the_mean_size": 0.0, "mean_absolute_difference_in_changes_between_members_as_percent_of_their_mean_size": 9.9}}}, {"quantity": "shift from free EtSH's S bonded to H and C, in eV", "methods_and_checks": ["Plane-wave PAW DFT in VASP 6.6.1, as the difference of total energies with and without a core hole, corrected on a surface for the hole's periodic images. Each functional takes the same structure, which r²SCAN+rVV10 in our DFT code relaxed, mostly from a learned potential's proposal. Each element's binding energies are tied to one measured line, so the functionals' agreement on their size shows little, and it's their changes between members that test them. The runs have a frozen core, and on our test molecules r²SCAN's 2p shifts of Al, Si, P and S were on average 6 to 7% larger than all-electron PySCF's, by up to 0.6 eV, and some metals' were off by as large a share or more. A small shift whose initial- and final-state parts nearly cancel can be off by a larger one. A member with unlike atoms of an element gives the sort that its note names. Unless the quantity names an element, that atom can be of another element from one member to the next, as the one that binds comes first. Outside metals each face has its own zero, its vacuum level, so a change of binding energy between faces includes that of their potentials, and spectra wouldn't show it as it stands. Members can differ in their site and coverage, and their own records have the known errors."], "members": [{"member": "bare Cu(111)", "note": "2p3/2 of S in EtSH, bonded to H and C, and to Cu of the surface; counted from free EtSH's S bonded to H and C; its sort is unchecked against measurements", "r²SCAN": -0.71, "RPBE": -0.95, "PBEsol": -0.75}, {"member": "bare Co(0001)", "note": "2p3/2 of S in EtSH, bonded to H and C, and to 2 Co of the surface; counted from free EtSH's S bonded to H and C; its sort is unchecked against measurements", "r²SCAN": -0.29, "RPBE": -0.56, "PBEsol": -0.3}, {"member": "bare Ru(0001)", "note": "2p3/2 of S in EtSH, bonded to H and C, and to 2 Ru of the surface; counted from free EtSH's S bonded to H and C; its sort is unchecked against measurements", "r²SCAN": -0.06, "RPBE": -0.26, "PBEsol": -0.02}, {"member": "Ru(0001), with a quarter layer of O in hcp hollows (2×2)", "note": "2p3/2 of S in EtSH, bonded to H and C, and to Ru of the surface; counted from free EtSH's S bonded to H and C; its sort is unchecked against measurements", "r²SCAN": -0.69, "RPBE": -0.84, "PBEsol": -0.64}, {"member": "bare Mo(110)", "note": "2p3/2 of S in EtSH, bonded to H and C, and to 2 Mo of the surface; counted from free EtSH's S bonded to H and C; its sort is unchecked against measurements", "r²SCAN": -0.51, "RPBE": -0.71, "PBEsol": -0.48}, {"member": "Mo(110), with half a layer of O in threefold hollows (2×1)", "note": "2p3/2 of S in EtSH, bonded to H and C, and to 2 Mo of the surface; counted from free EtSH's S bonded to H and C; its sort is unchecked against measurements", "r²SCAN": -0.2, "RPBE": -0.39, "PBEsol": -0.18}, {"member": "bare W(110)", "note": "2p3/2 of S in EtSH, bonded to H and C, and to 2 W of the surface; counted from free EtSH's S bonded to H and C; its sort is unchecked against measurements", "r²SCAN": -0.15, "RPBE": -0.39, "PBEsol": -0.21}, {"member": "bare TiN(100)", "note": "2p3/2 of S in EtSH, bonded to H and C, and to Ti of the surface; counted from free EtSH's S bonded to H and C; its sort is unchecked against measurements", "r²SCAN": -2.12, "RPBE": -2.29, "PBEsol": -2.04}, {"member": "hydroxylated monoclinic HfO₂(-111), with 2.3 terminal OH and 2.3 bridging OH per nm²", "note": "2p3/2 of S in EtSH, bonded to H and C, and to Hf of the surface; counted from free EtSH's S bonded to H and C; its sort is unchecked against measurements", "r²SCAN": -1.0, "HSE06": -0.95, "PBEsol": -1.05}, {"member": "amorphous SiO₂ with 4.1 OH per nm²", "note": "2p3/2 of S in EtSH (which has no bond to the surface), bonded to H and C; counted from free EtSH's S bonded to H and C; its sort is unchecked against measurements", "r²SCAN": -0.08, "HSE06": -0.08, "PBEsol": -0.13}], "agreement": {"margin": 0.1, "all methods": {"on_each_member's_sign": {"agree": 8, "disagree": 0, "too_close_to_tell": 2}, "on_each_pair's_order": {"agree": 37, "disagree": 0, "too_close_to_tell": 8}}, "PBEsol against r²SCAN": {"on_each_member's_sign": {"agree": 8, "disagree": 0, "too_close_to_tell": 2}, "on_each_pair's_order": {"agree": 37, "disagree": 0, "too_close_to_tell": 8}, "mean_difference": 0.001, "mean_absolute_difference_as_percent_of_the_mean_size": 7.4, "mean_absolute_difference_in_changes_between_members_as_percent_of_their_mean_size": 9.0}, "RPBE against r²SCAN": {"on_each_member's_sign": {"agree": 7, "disagree": 0, "too_close_to_tell": 1}, "on_each_pair's_order": {"agree": 24, "disagree": 0, "too_close_to_tell": 4}, "mean_difference": -0.207, "mean_absolute_difference_as_percent_of_the_mean_size": 35.1, "mean_absolute_difference_in_changes_between_members_as_percent_of_their_mean_size": 7.1}, "HSE06 against r²SCAN": {"on_each_member's_sign": {"agree": 1, "disagree": 0, "too_close_to_tell": 1}, "on_each_pair's_order": {"agree": 1, "disagree": 0}, "mean_difference": 0.025, "mean_absolute_difference_as_percent_of_the_mean_size": 4.6, "mean_absolute_difference_in_changes_between_members_as_percent_of_their_mean_size": 5.4}}}, {"quantity": "C 1s binding energy from the Fermi level, in eV", "methods_and_checks": ["Plane-wave PAW DFT in VASP 6.6.1, as the difference of total energies with and without a core hole, corrected on a surface for the hole's periodic images. Each functional takes the same structure, which r²SCAN+rVV10 in our DFT code relaxed, mostly from a learned potential's proposal. Each element's binding energies are tied to one measured line, so the functionals' agreement on their size shows little, and it's their changes between members that test them. The runs have a frozen core, and on our test molecules r²SCAN's 2p shifts of Al, Si, P and S were on average 6 to 7% larger than all-electron PySCF's, by up to 0.6 eV, and some metals' were off by as large a share or more. A small shift whose initial- and final-state parts nearly cancel can be off by a larger one. A member with unlike atoms of an element gives the sort that its note names. Unless the quantity names an element, that atom can be of another element from one member to the next, as the one that binds comes first. Outside metals each face has its own zero, its vacuum level, so a change of binding energy between faces includes that of their potentials, and spectra wouldn't show it as it stands. Members can differ in their site and coverage, and their own records have the known errors."], "members": [{"member": "bare Cu(111)", "note": "1s of C in EtSH, bonded to 2 H, C and S; its sort is unchecked against measurements", "r²SCAN": 285.44, "RPBE": 285.41, "PBEsol": 285.37}, {"member": "bare Co(0001)", "note": "1s of C in EtSH, bonded to 2 H, C and S; its sort is unchecked against measurements", "r²SCAN": 285.15, "RPBE": 285.09, "PBEsol": 285.09}, {"member": "bare Ru(0001)", "note": "1s of C in EtSH, bonded to 2 H, C and S; its sort is unchecked against measurements", "r²SCAN": 285.02, "RPBE": 284.99, "PBEsol": 284.98}, {"member": "Ru(0001), with a quarter layer of O in hcp hollows (2×2)", "note": "1s of C in EtSH, bonded to 2 H, C and S; its sort is unchecked against measurements", "r²SCAN": 284.9, "RPBE": 284.91, "PBEsol": 284.88}, {"member": "bare Mo(110)", "note": "1s of C in EtSH, bonded to 2 H, C and S; its sort is unchecked against measurements", "r²SCAN": 285.17, "RPBE": 285.14, "PBEsol": 285.14}, {"member": "Mo(110), with half a layer of O in threefold hollows (2×1)", "note": "1s of C in EtSH, bonded to 2 H, C and S; its sort is unchecked against measurements", "r²SCAN": 285.45, "RPBE": 285.43, "PBEsol": 285.43}, {"member": "bare W(110)", "note": "1s of C in EtSH, bonded to 2 H, C and S; its sort is unchecked against measurements", "r²SCAN": 285.09, "RPBE": 285.07, "PBEsol": 285.08}, {"member": "bare TiN(100)", "note": "1s of C in EtSH, bonded to 2 H, C and S; its own record has a doubt; its sort is unchecked against measurements. With a hole in every cell the work function is under 2 eV, so the species probably draws too many electrons.", "r²SCAN": 286.56, "RPBE": 286.42, "PBEsol": 286.44}], "agreement": {"margin": 0.1, "all methods": {"on_each_member's_sign": {"agree": 8, "disagree": 0}, "on_each_pair's_order": {"agree": 21, "disagree": 0, "too_close_to_tell": 7}}, "RPBE against r²SCAN": {"on_each_member's_sign": {"agree": 8, "disagree": 0}, "on_each_pair's_order": {"agree": 21, "disagree": 0, "too_close_to_tell": 7}, "mean_difference": -0.04, "mean_absolute_difference_as_percent_of_the_mean_size": 0.0, "mean_absolute_difference_in_changes_between_members_as_percent_of_their_mean_size": 8.6}, "PBEsol against r²SCAN": {"on_each_member's_sign": {"agree": 8, "disagree": 0}, "on_each_pair's_order": {"agree": 22, "disagree": 0, "too_close_to_tell": 6}, "mean_difference": -0.0462, "mean_absolute_difference_as_percent_of_the_mean_size": 0.0, "mean_absolute_difference_in_changes_between_members_as_percent_of_their_mean_size": 7.7}}}, {"quantity": "shift from free EtSH's C bonded to 2 H, C and S, in eV", "methods_and_checks": ["Plane-wave PAW DFT in VASP 6.6.1, as the difference of total energies with and without a core hole, corrected on a surface for the hole's periodic images. Each functional takes the same structure, which r²SCAN+rVV10 in our DFT code relaxed, mostly from a learned potential's proposal. Each element's binding energies are tied to one measured line, so the functionals' agreement on their size shows little, and it's their changes between members that test them. The runs have a frozen core, and on our test molecules r²SCAN's 2p shifts of Al, Si, P and S were on average 6 to 7% larger than all-electron PySCF's, by up to 0.6 eV, and some metals' were off by as large a share or more. A small shift whose initial- and final-state parts nearly cancel can be off by a larger one. A member with unlike atoms of an element gives the sort that its note names. Unless the quantity names an element, that atom can be of another element from one member to the next, as the one that binds comes first. Outside metals each face has its own zero, its vacuum level, so a change of binding energy between faces includes that of their potentials, and spectra wouldn't show it as it stands. Members can differ in their site and coverage, and their own records have the known errors."], "members": [{"member": "bare Cu(111)", "note": "1s of C in EtSH, bonded to 2 H, C and S; counted from free EtSH's C bonded to 2 H, C and S; its sort is unchecked against measurements", "r²SCAN": -1.24, "RPBE": -1.45, "PBEsol": -1.29}, {"member": "bare Co(0001)", "note": "1s of C in EtSH, bonded to 2 H, C and S; counted from free EtSH's C bonded to 2 H, C and S; its sort is unchecked against measurements", "r²SCAN": -1.37, "RPBE": -1.6, "PBEsol": -1.39}, {"member": "bare Ru(0001)", "note": "1s of C in EtSH, bonded to 2 H, C and S; counted from free EtSH's C bonded to 2 H, C and S; its sort is unchecked against measurements", "r²SCAN": -1.47, "RPBE": -1.61, "PBEsol": -1.43}, {"member": "Ru(0001), with a quarter layer of O in hcp hollows (2×2)", "note": "1s of C in EtSH, bonded to 2 H, C and S; counted from free EtSH's C bonded to 2 H, C and S; its sort is unchecked against measurements", "r²SCAN": -1.43, "RPBE": -1.54, "PBEsol": -1.4}, {"member": "bare Mo(110)", "note": "1s of C in EtSH, bonded to 2 H, C and S; counted from free EtSH's C bonded to 2 H, C and S; its sort is unchecked against measurements", "r²SCAN": -1.73, "RPBE": -1.88, "PBEsol": -1.7}, {"member": "Mo(110), with half a layer of O in threefold hollows (2×1)", "note": "1s of C in EtSH, bonded to 2 H, C and S; counted from free EtSH's C bonded to 2 H, C and S; its sort is unchecked against measurements", "r²SCAN": -1.0, "RPBE": -1.14, "PBEsol": -0.99}, {"member": "bare W(110)", "note": "1s of C in EtSH, bonded to 2 H, C and S; counted from free EtSH's C bonded to 2 H, C and S; its sort is unchecked against measurements", "r²SCAN": -1.53, "RPBE": -1.72, "PBEsol": -1.59}, {"member": "bare TiN(100)", "note": "1s of C in EtSH, bonded to 2 H, C and S; counted from free EtSH's C bonded to 2 H, C and S; its own record has a doubt; its sort is unchecked against measurements. With a hole in every cell the work function is under 2 eV, so the species probably draws too many electrons.", "r²SCAN": -2.28, "RPBE": -2.42, "PBEsol": -2.24}, {"member": "hydroxylated monoclinic HfO₂(-111), with 2.3 terminal OH and 2.3 bridging OH per nm²", "note": "1s of C in EtSH, bonded to 2 H, C and S; counted from free EtSH's C bonded to 2 H, C and S; its sort is unchecked against measurements", "r²SCAN": -1.09, "HSE06": -1.05, "PBEsol": -1.17}, {"member": "amorphous SiO₂ with 4.1 OH per nm²", "note": "1s of C in EtSH (which has no bond to the surface), bonded to 2 H, C and S; counted from free EtSH's C bonded to 2 H, C and S; its sort is unchecked against measurements", "r²SCAN": -0.47, "HSE06": -0.47, "PBEsol": -0.53}], "agreement": {"margin": 0.1, "all methods": {"on_each_member's_sign": {"agree": 10, "disagree": 0}, "on_each_pair's_order": {"agree": 37, "disagree": 0, "too_close_to_tell": 8}}, "PBEsol against r²SCAN": {"on_each_member's_sign": {"agree": 10, "disagree": 0}, "on_each_pair's_order": {"agree": 38, "disagree": 0, "too_close_to_tell": 7}, "mean_difference": -0.012, "mean_absolute_difference_as_percent_of_the_mean_size": 3.1, "mean_absolute_difference_in_changes_between_members_as_percent_of_their_mean_size": 10.3}, "RPBE against r²SCAN": {"on_each_member's_sign": {"agree": 8, "disagree": 0}, "on_each_pair's_order": {"agree": 22, "disagree": 0, "too_close_to_tell": 6}, "mean_difference": -0.164, "mean_absolute_difference_as_percent_of_the_mean_size": 10.9, "mean_absolute_difference_in_changes_between_members_as_percent_of_their_mean_size": 11.3}, "HSE06 against r²SCAN": {"on_each_member's_sign": {"agree": 2, "disagree": 0}, "on_each_pair's_order": {"agree": 1, "disagree": 0}, "mean_difference": 0.02, "mean_absolute_difference_as_percent_of_the_mean_size": 2.6, "mean_absolute_difference_in_changes_between_members_as_percent_of_their_mean_size": 6.5}}}, {"quantity": "shift from free EtSH's C bonded to 3 H and C, in eV", "methods_and_checks": ["Plane-wave PAW DFT in VASP 6.6.1, as the difference of total energies with and without a core hole, corrected on a surface for the hole's periodic images. Each functional takes the same structure, which r²SCAN+rVV10 in our DFT code relaxed, mostly from a learned potential's proposal. Each element's binding energies are tied to one measured line, so the functionals' agreement on their size shows little, and it's their changes between members that test them. The runs have a frozen core, and on our test molecules r²SCAN's 2p shifts of Al, Si, P and S were on average 6 to 7% larger than all-electron PySCF's, by up to 0.6 eV, and some metals' were off by as large a share or more. A small shift whose initial- and final-state parts nearly cancel can be off by a larger one. A member with unlike atoms of an element gives the sort that its note names. Unless the quantity names an element, that atom can be of another element from one member to the next, as the one that binds comes first. Outside metals each face has its own zero, its vacuum level, so a change of binding energy between faces includes that of their potentials, and spectra wouldn't show it as it stands. Members can differ in their site and coverage, and their own records have the known errors."], "members": [{"member": "bare Cu(111)", "note": "1s of C in EtSH, bonded to 3 H and C; counted from free EtSH's C bonded to 3 H and C; its own record has a doubt; its sort is unchecked against measurements. With a hole in every cell the work function is under 2 eV, so the species probably draws too many electrons.", "r²SCAN": -0.92, "RPBE": -1.09, "PBEsol": -0.97}, {"member": "bare Co(0001)", "note": "1s of C in EtSH, bonded to 3 H and C; counted from free EtSH's C bonded to 3 H and C; its own record has a doubt; its sort is unchecked against measurements. With a hole in every cell the work function is under 2 eV, so the species probably draws too many electrons.", "r²SCAN": -0.51, "RPBE": -0.73, "PBEsol": -0.59}, {"member": "bare Ru(0001)", "note": "1s of C in EtSH, bonded to 3 H and C; counted from free EtSH's C bonded to 3 H and C; its sort is unchecked against measurements", "r²SCAN": -0.68, "RPBE": -0.81, "PBEsol": -0.68}, {"member": "Ru(0001), with a quarter layer of O in hcp hollows (2×2)", "note": "1s of C in EtSH, bonded to 3 H and C; counted from free EtSH's C bonded to 3 H and C; its sort is unchecked against measurements", "r²SCAN": -0.95, "RPBE": -1.04, "PBEsol": -0.95}, {"member": "bare Mo(110)", "note": "1s of C in EtSH, bonded to 3 H and C; counted from free EtSH's C bonded to 3 H and C; its own record has a doubt; its sort is unchecked against measurements. With a hole in every cell the work function is under 2 eV, so the species probably draws too many electrons.", "r²SCAN": -0.9, "RPBE": -1.02, "PBEsol": -0.9}, {"member": "Mo(110), with half a layer of O in threefold hollows (2×1)", "note": "1s of C in EtSH, bonded to 3 H and C; counted from free EtSH's C bonded to 3 H and C; its own record has a doubt; its sort is unchecked against measurements. With a hole in every cell the work function is under 2 eV, so the species probably draws too many electrons.", "r²SCAN": -0.4, "RPBE": -0.5, "PBEsol": -0.42}, {"member": "bare W(110)", "note": "1s of C in EtSH, bonded to 3 H and C; counted from free EtSH's C bonded to 3 H and C; its own record has a doubt; its sort is unchecked against measurements", "r²SCAN": -0.68, "RPBE": -0.83, "PBEsol": -0.76}, {"member": "bare TiN(100)", "note": "1s of C in EtSH, bonded to 3 H and C; counted from free EtSH's C bonded to 3 H and C; its own record has a doubt; its sort is unchecked against measurements. With a hole in every cell the work function is under 2 eV, so the species probably draws too many electrons.", "r²SCAN": -1.66, "RPBE": -1.86, "PBEsol": -1.69}, {"member": "hydroxylated monoclinic HfO₂(-111), with 2.3 terminal OH and 2.3 bridging OH per nm²", "note": "1s of C in EtSH, bonded to 3 H and C; counted from free EtSH's C bonded to 3 H and C; its sort is unchecked against measurements", "r²SCAN": -0.72, "HSE06": -0.7, "PBEsol": -0.79}, {"member": "amorphous SiO₂ with 4.1 OH per nm²", "note": "1s of C in EtSH (which has no bond to the surface), bonded to 3 H and C; counted from free EtSH's C bonded to 3 H and C; its sort is unchecked against measurements", "r²SCAN": -0.81, "HSE06": -0.82, "PBEsol": -0.87}], "agreement": {"margin": 0.1, "all methods": {"on_each_member's_sign": {"agree": 10, "disagree": 0}, "on_each_pair's_order": {"agree": 33, "disagree": 0, "too_close_to_tell": 12}}, "PBEsol against r²SCAN": {"on_each_member's_sign": {"agree": 10, "disagree": 0}, "on_each_pair's_order": {"agree": 34, "disagree": 0, "too_close_to_tell": 11}, "mean_difference": -0.039, "mean_absolute_difference_as_percent_of_the_mean_size": 4.7, "mean_absolute_difference_in_changes_between_members_as_percent_of_their_mean_size": 10.8}, "RPBE against r²SCAN": {"on_each_member's_sign": {"agree": 8, "disagree": 0}, "on_each_pair's_order": {"agree": 22, "disagree": 0, "too_close_to_tell": 6}, "mean_difference": -0.148, "mean_absolute_difference_as_percent_of_the_mean_size": 17.6, "mean_absolute_difference_in_changes_between_members_as_percent_of_their_mean_size": 13.2}, "HSE06 against r²SCAN": {"on_each_member's_sign": {"agree": 2, "disagree": 0}, "on_each_pair's_order": {"agree": 0, "disagree": 0, "too_close_to_tell": 1}, "mean_difference": 0.005, "mean_absolute_difference_as_percent_of_the_mean_size": 2.0, "mean_absolute_difference_in_changes_between_members_as_percent_of_their_mean_size": null}}}, {"quantity": "shift from the substrate's own line, of a surface atom that the species has changed, in eV", "methods_and_checks": ["Plane-wave PAW DFT in VASP 6.6.1, as the difference of total energies with and without a core hole, corrected on a surface for the hole's periodic images. Each functional takes the same structure, which r²SCAN+rVV10 in our DFT code relaxed, mostly from a learned potential's proposal. Each element's binding energies are tied to one measured line, so the functionals' agreement on their size shows little, and it's their changes between members that test them. The runs have a frozen core, and on our test molecules r²SCAN's 2p shifts of Al, Si, P and S were on average 6 to 7% larger than all-electron PySCF's, by up to 0.6 eV, and some metals' were off by as large a share or more. A small shift whose initial- and final-state parts nearly cancel can be off by a larger one. A member with unlike atoms of an element gives the sort that its note names. Unless the quantity names an element, that atom can be of another element from one member to the next, as the one that binds comes first. Outside metals each face has its own zero, its vacuum level, so a change of binding energy between faces includes that of their potentials, and spectra wouldn't show it as it stands. Members can differ in their site and coverage, and their own records have the known errors."], "members": [{"member": "bare Cu(111)", "note": "2p3/2 of surface Cu bonded to 9 Cu, and to S of the species; its sort is unchecked against measurements", "r²SCAN": -0.01, "RPBE": -0.01, "PBEsol": -0.01}, {"member": "bare Co(0001)", "note": "2p3/2 of surface Co bonded to 9 Co, and to S of the species; its own record has a doubt; its sort is unchecked against measurements", "r²SCAN": -0.06, "RPBE": -0.09, "PBEsol": -0.11}, {"member": "bare Ru(0001)", "note": "3d5/2 of surface Ru bonded to 9 Ru, and to S of the species; its sort is unchecked against measurements", "r²SCAN": -0.24, "RPBE": -0.23, "PBEsol": -0.22}, {"member": "Ru(0001), with a quarter layer of O in hcp hollows (2×2)", "note": "3d5/2 of surface Ru bonded to 9 Ru, and to S of the species; its sort is unchecked against measurements", "r²SCAN": -0.35, "RPBE": -0.32, "PBEsol": -0.3}, {"member": "bare Mo(110)", "note": "3d5/2 of surface Mo bonded to 10 Mo, and to S of the species; its sort is unchecked against measurements", "r²SCAN": -0.17, "RPBE": -0.19, "PBEsol": -0.19}, {"member": "Mo(110), with half a layer of O in threefold hollows (2×1)", "note": "3d5/2 of surface Mo bonded to O and 10 Mo, and to S of the species; its sort is unchecked against measurements", "r²SCAN": 0.24, "RPBE": 0.19, "PBEsol": 0.19}, {"member": "bare W(110)", "note": "4f7/2 of surface W bonded to 10 W, and to S of the species; its sort is unchecked against measurements", "r²SCAN": -0.2, "RPBE": -0.19, "PBEsol": -0.18}, {"member": "bare TiN(100)", "note": "2p3/2 of surface Ti bonded to 5 N, and to S of the species; its sort is unchecked against measurements", "r²SCAN": 0.08, "RPBE": 0.05, "PBEsol": 0.05}, {"member": "hydroxylated monoclinic HfO₂(-111), with 2.3 terminal OH and 2.3 bridging OH per nm²", "note": "4f7/2 of surface Hf bonded to 6 O, and to S of the species; its sort is unchecked against measurements", "r²SCAN": 0.1, "HSE06": 0.12, "PBEsol": 0.1}], "agreement": {"margin": 0.1, "all methods": {"on_each_member's_sign": {"agree": 5, "disagree": 0, "too_close_to_tell": 4}, "on_each_pair's_order": {"agree": 26, "disagree": 0, "too_close_to_tell": 10}}, "PBEsol against r²SCAN": {"on_each_member's_sign": {"agree": 5, "disagree": 0, "too_close_to_tell": 4}, "on_each_pair's_order": {"agree": 26, "disagree": 0, "too_close_to_tell": 10}, "mean_difference": -0.00667, "mean_absolute_difference_as_percent_of_the_mean_size": 16.6, "mean_absolute_difference_in_changes_between_members_as_percent_of_their_mean_size": 17.8}, "RPBE against r²SCAN": {"on_each_member's_sign": {"agree": 5, "disagree": 0, "too_close_to_tell": 3}, "on_each_pair's_order": {"agree": 20, "disagree": 0, "too_close_to_tell": 8}, "mean_difference": -0.01, "mean_absolute_difference_as_percent_of_the_mean_size": 13.3, "mean_absolute_difference_in_changes_between_members_as_percent_of_their_mean_size": 14.0}}}, {"quantity": "S 2p3/2 binding energy from the clean face's vacuum level, in eV", "methods_and_checks": ["Plane-wave PAW DFT in VASP 6.6.1, as the difference of total energies with and without a core hole, corrected on a surface for the hole's periodic images. Each functional takes the same structure, which r²SCAN+rVV10 in our DFT code relaxed, mostly from a learned potential's proposal. Each element's binding energies are tied to one measured line, so the functionals' agreement on their size shows little, and it's their changes between members that test them. The runs have a frozen core, and on our test molecules r²SCAN's 2p shifts of Al, Si, P and S were on average 6 to 7% larger than all-electron PySCF's, by up to 0.6 eV, and some metals' were off by as large a share or more. A small shift whose initial- and final-state parts nearly cancel can be off by a larger one. A member with unlike atoms of an element gives the sort that its note names. Unless the quantity names an element, that atom can be of another element from one member to the next, as the one that binds comes first. Outside metals each face has its own zero, its vacuum level, so a change of binding energy between faces includes that of their potentials, and spectra wouldn't show it as it stands. Members can differ in their site and coverage, and their own records have the known errors."], "members": [{"member": "hydroxylated monoclinic HfO₂(-111), with 2.3 terminal OH and 2.3 bridging OH per nm²", "note": "2p3/2 of S in EtSH, bonded to H and C, and to Hf of the surface; its sort is unchecked against measurements", "r²SCAN": 168.17, "HSE06": 168.24, "PBEsol": 168.16}, {"member": "amorphous SiO₂ with 4.1 OH per nm²", "note": "2p3/2 of S in EtSH (which has no bond to the surface), bonded to H and C; its sort is unchecked against measurements", "r²SCAN": 169.09, "HSE06": 169.11, "PBEsol": 169.09}], "agreement": {"margin": 0.1, "all methods": {"on_each_member's_sign": {"agree": 2, "disagree": 0}, "on_each_pair's_order": {"agree": 1, "disagree": 0}}, "HSE06 against r²SCAN": {"on_each_member's_sign": {"agree": 2, "disagree": 0}, "on_each_pair's_order": {"agree": 1, "disagree": 0}, "mean_difference": 0.045, "mean_absolute_difference_as_percent_of_the_mean_size": 0.0, "mean_absolute_difference_in_changes_between_members_as_percent_of_their_mean_size": 5.4}, "PBEsol against r²SCAN": {"on_each_member's_sign": {"agree": 2, "disagree": 0}, "on_each_pair's_order": {"agree": 1, "disagree": 0}, "mean_difference": -0.005, "mean_absolute_difference_as_percent_of_the_mean_size": 0.0, "mean_absolute_difference_in_changes_between_members_as_percent_of_their_mean_size": 1.1}}}, {"quantity": "C 1s binding energy from the clean face's vacuum level, in eV", "methods_and_checks": ["Plane-wave PAW DFT in VASP 6.6.1, as the difference of total energies with and without a core hole, corrected on a surface for the hole's periodic images. Each functional takes the same structure, which r²SCAN+rVV10 in our DFT code relaxed, mostly from a learned potential's proposal. Each element's binding energies are tied to one measured line, so the functionals' agreement on their size shows little, and it's their changes between members that test them. The runs have a frozen core, and on our test molecules r²SCAN's 2p shifts of Al, Si, P and S were on average 6 to 7% larger than all-electron PySCF's, by up to 0.6 eV, and some metals' were off by as large a share or more. A small shift whose initial- and final-state parts nearly cancel can be off by a larger one. A member with unlike atoms of an element gives the sort that its note names. Unless the quantity names an element, that atom can be of another element from one member to the next, as the one that binds comes first. Outside metals each face has its own zero, its vacuum level, so a change of binding energy between faces includes that of their potentials, and spectra wouldn't show it as it stands. Members can differ in their site and coverage, and their own records have the known errors."], "members": [{"member": "hydroxylated monoclinic HfO₂(-111), with 2.3 terminal OH and 2.3 bridging OH per nm²", "note": "1s of C in EtSH, bonded to 2 H, C and S; its sort is unchecked against measurements", "r²SCAN": 290.45, "HSE06": 290.5, "PBEsol": 290.41}, {"member": "amorphous SiO₂ with 4.1 OH per nm²", "note": "1s of C in EtSH (which has no bond to the surface), bonded to 2 H, C and S; its sort is unchecked against measurements", "r²SCAN": 291.07, "HSE06": 291.08, "PBEsol": 291.05}], "agreement": {"margin": 0.1, "all methods": {"on_each_member's_sign": {"agree": 2, "disagree": 0}, "on_each_pair's_order": {"agree": 1, "disagree": 0}}, "HSE06 against r²SCAN": {"on_each_member's_sign": {"agree": 2, "disagree": 0}, "on_each_pair's_order": {"agree": 1, "disagree": 0}, "mean_difference": 0.03, "mean_absolute_difference_as_percent_of_the_mean_size": 0.0, "mean_absolute_difference_in_changes_between_members_as_percent_of_their_mean_size": 6.5}, "PBEsol against r²SCAN": {"on_each_member's_sign": {"agree": 2, "disagree": 0}, "on_each_pair's_order": {"agree": 1, "disagree": 0}, "mean_difference": -0.03, "mean_absolute_difference_as_percent_of_the_mean_size": 0.0, "mean_absolute_difference_in_changes_between_members_as_percent_of_their_mean_size": 3.2}}}]}